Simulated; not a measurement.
{"formula": "HfTiO4", "space_group": "P-1", "property": "point defect", "of": {"defect": "O vacancy", "site": ["O", "2i", 0.291, 0.0434, 0.3849]}, "method": {"name": "HSE06 supercell at one k-point, with the atoms relaxed from where r²SCAN left them after a search in PBEsol, and corrected for its size, with r²SCAN's changes of energy in a larger supercell of 192 atoms", "program": "VASP 6.6.1, with our DFT code for the band gap and the permittivities, and pydefect 0.10.1 for the correction", "known_error": "Seven anion vacancies' levels were 0.5 eV from measured ones on average; those tests had no larger supercell and no relaxation in the hybrid."}, "notes": ["An element's sites are numbered in the order in which the structure lists them.", "In such a compound of Ti, HSE06's gap may be too wide as well as too narrow, and the levels' depths err with it.", "The remaining notes are on the crystal's structure and ground state.", "In a wide-gap oxide of Ti, V, Nb, Ta, Mo or W, the gap in r²SCAN is typically 0 to 15% below the measured edge of absorption, by our tests."], "caution": "Some of these results are doubtful; see the notes after them.", "structure": {"cell": {"a": 4.88, "b": 5.021, "c": 5.354, "alpha": 94.65, "beta": 92.22, "gamma": 94.22}, "sites": [["Hf", "2i", 0.0248, 0.2801, 0.2184], ["Ti", "2i", 0.473, 0.2427, 0.6911], ["O", "2i", 0.218, 0.0831, 0.8826], ["O", "2i", 0.2474, 0.5915, 0.0779], ["O", "2i", 0.2557, 0.524, 0.5628], ["O", "2i", 0.291, 0.0434, 0.3849]], "relaxed_in": "r²SCAN", "starting_structure": "an ordered model of a disordered alloy, made by putting other elements into a structure from the Materials Project or the Crystallography Open Database and relaxing it with the learned potential PET-OMat"}, "values": {"host_band_gap_eV": 4.95, "stable_charges": [2, 1, 0], "further_charges_may_be_stable": true, "transition_levels": [{"charges": "+2/+1", "above_valence_band_eV": 3.5, "below_conduction_band_eV": 1.45}, {"charges": "+1/0", "above_valence_band_eV": 3.8, "below_conduction_band_eV": 1.15}], "capture_of_a_carrier": {"charge_before": 1, "captures": "hole", "zero_phonon_line_eV": 3.5, "relaxation_energy_eV": 1.13, "mean_phonon_energy_meV": 65, "huang_rhys_factor": 17.4, "classical_barrier_to_nonradiative_capture_eV": 1.25, "emission_peak_if_radiative_eV": 2.37, "emission_width_at_300_K_eV": 0.69}}, "ground_state": {"method": "r²SCAN", "program": "our DFT code", "energy_above_hull_meV_per_atom": 16, "magnetic_order": "none"}, "notes_on_the_results": {"notes": ["Charges from +2 to 0 were calculated, in a supercell of 96 atoms whose images lie 10.7 Å apart. There, at one mean-value k-point, away from Γ, VASP relaxed 18 defect structures with PBEsol, and then, with r²SCAN, the best at each charge that the defect held. A relaxation stops, often at its first step in the second functional, once it is predicted to gain under 4 meV more in the first or 8 meV in the second, and that gain is counted. One that runs out of steps may have up to 50 meV left. The size correction (after Kumagai and Oba) uses a static permittivity of 18 to 30 by axis. Each of three sites of O had its own search through the charges. The numbers here are for the site O4, on which the defect costs least in r²SCAN, to within 0.1 eV, in mid-gap. Of the four sites that O has, only three were calculated.", "VASP then relaxed the perfect cell and three of the defect's structures in HSE06, on the same lattice. The perfect cell's atoms moved by up to 0.02 Å, which gained 0.07 eV, and the defect's structures were given the same moves beforehand. The valence-band top is the perfect cell's highest level, moved by r²SCAN's step from its k-point to the true top. The gap of 4.95 eV is HSE06's by our DFT code on r²SCAN's structure, plus the 0.04 eV by which relaxing widened it at the cell's k-point. These values leave out spin–orbit coupling, which hardly changes the ground state's gap.", "With r²SCAN, VASP also relaxed the states that are stable or nearly so in a larger supercell, of 192 atoms whose images lie 13.5 Å apart, and corrected them likewise. That changed their energies by −0.05 eV at +2, −0.04 eV at +1 and −0.02 eV at 0. HSE06 wasn't run in that cell, and its energies at those charges are given the same changes.", "As the Fermi level rises through the gap, the defect's charge goes from +2 to +1, then 0. (+2/+1) lies 3.50 eV above the valence-band top and 1.45 eV below the conduction-band bottom. (+1/0) lies 3.80 eV above the valence-band top and 1.15 eV below the conduction-band bottom. No negative state was found to be stable in the gap.", "Counting from the valence-band top, the study from r²SCAN's energies, in HSE06's gap of 4.91 eV on r²SCAN's structure, has (+2/+1) at 3.43 eV; (+1/0) at 3.70 eV.", "At a charge of +2, its 2 nearest Ti (at first 1.93 to 1.98 Å away) move by 0.1 to 0.4 Å outwards, and its nearest Hf (at first 2.05 Å away) moves about 0.2 Å outwards. At a charge of +1, with one unpaired electron and 72% of the atoms' spin on one Ti, its 2 nearest Ti (at first 1.93 to 1.98 Å away) move about 0.15 Å outwards, and its nearest Hf (at first 2.05 Å away) moves about 0.2 Å outwards. At a charge of 0, its 2 nearest Ti (at first 1.93 to 1.98 Å away) move by under 0.05 Å on average, and its nearest Hf (at first 2.05 Å away) moves about 0.05 Å outwards.", "The defect's own relaxation in HSE06 gained 0.02 eV at +2, 0.04 eV at +1 and 0.01 eV at 0.", "At a charge of +1 the defect can capture a hole from the valence-band top, which frees 3.50 eV. The atoms then move, by 2.7 amu^½ Å in mass-weighted distance, and give 1.13 eV to phonons, so the emission peaks at 2.37 eV. Of that relaxation, 0.28 eV is the correction for the cell's size, mostly for the ions' polarisation beyond it. The motion and its forces are only those within the cell. By the forces that set off that motion, the phonons' mean energy is 65 meV, and so the Huang–Rhys factor is 17. That makes the band 0.64 eV wide at half its height in the cold, and 0.69 eV at 300 K. The two states' parabolas cross 1.3 eV up, which is the classical barrier to capture without light. Any error in HSE06's gap passes into these energies. Stiff modes rule the phonons' mean energy, so the Huang–Rhys factor is a lower bound. In our one test, HSE06 put the emission of C in GaN 0.6 eV too low.", "No run was made at a negative charge, since the search stops where PBEsol shows no level of the defect's own for more electrons, so such a state isn't ruled out.", "The levels on the other sites are only for information, and are from r²SCAN's energies in the first supercell, counted from HSE06's valence-band top. On O1 it costs 0.13 eV more in mid-gap, and has (+2/+1) at 3.79 eV; (+1/0) at 3.86 eV. On O3 it costs 0.10 eV more in mid-gap, and has (+2/+1) at 3.49 eV; (+1/0) at 3.81 eV."]}, "run_times": {"this_property": ["Our DFT code, r²SCAN single point (12 atoms, 80 k-points): 9 s on 4 vCPUs (Intel Xeon 6975P-C).", "Our DFT code, HSE06 single point with band energies (12 atoms, 48 k-points, bands at 8 k-points): 93 s on 16 vCPUs (AMD EPYC).", "Our DFT code, r²SCAN single point with band energies (12 atoms, 160 k-points, bands at 4 k-points): 17 s on 4 vCPUs (Intel Xeon 6975P-C).", "Our DFT code, r²SCAN DFPT Γ-point phonons, permittivity and Born charges with their ground state (12 atoms, 80 k-points, further k-points of its own for the field's response): 1.7 min on 4 vCPUs (Intel Xeon Platinum 8488C).", "pydefect, finite-size charge corrections, 24 runs: 2 to 3 s each on 4 vCPUs, summing to 54 s.", "Its runs, timed or not, include those on the perfect crystal, and the semilocal search for the defect's structures."]}}